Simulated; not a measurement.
{"formula": "Fe6GeSi", "space_group": "P4/mmm", "property": "relaxed structure and formation energy", "method": {"name": "r²SCAN", "program": "dft", "known_error": "On magnetic metals in our tests, it missed measured formation enthalpies by 0.08 eV per atom and volumes by 2% on average. Its competing phases and elements may have used any of our builds. Put on one zero, their energies agreed within 0.13 meV per atom in nine of ten, but about one magnetic run in fifty ended in another state."}, "notes": ["A learned potential took the relaxation's first steps, and DFT finished it. No distortion of lower symmetry was looked for, except any that an order of spins or orbitals brings, so the crystal may be unstable against one.", "The hull is built from a list of measured and predicted phases of these elements, in the same method. Most of those were relaxed by a learned potential and then loosely by DFT, which in a few left the potential's cell as it was.", "In our tests the cohesive energies of 22 transition metals missed by 0.4 eV per atom on average, and a compound carries its elements' errors in proportion.", "The states at the Fermi level are averaged over about 0.1 eV.", "A label such as Fe1 counts that element's sites, in the structure's order.", "r²SCAN puts the magnetic metals Cr, Fe and Co too low in energy beside many of their compounds, so one that has been made can seem unstable, most of all where that element is among its competing phases. In our tests, the formation energies of CoSb, Co₂P, Zr₂Co, HfCo₂, FeGe, FeSi and Cr₃Si lay about 0.1 to 0.2 eV per atom above measured ones, but those of Pt's alloys with Cr or Fe (CrPt₃, FePt, FePt₃ and Fe₃Pt) lay about as far below.", "r²SCAN can give a metal moments that are too large, or that the real one lacks, and can choose the wrong order."], "caution": "Some of these results are doubtful; see the notes after them.", "values": {"formation_energy_eV_per_atom": -0.107, "energy_above_hull_meV_per_atom": 40, "cohesive_energy_eV_per_atom": 4.67, "band_gap_eV": 0.0, "states_at_fermi_level_per_eV_per_atom": 0.72, "unenhanced_sommerfeld_coefficient_mJ_per_K2_per_mol_of_atoms": 1.69, "density_g_per_cm3": 7.77, "volume_Å3_per_atom": 11.64, "magnetic_order": "ferromagnetic", "kind_of_order_is_decided_in_this_method": true, "net_moment_μB_per_formula_unit": 14.25, "dimensions_of_bonding": 3, "is_polar": false, "nearest_neighbours_Å": {"Fe–Fe": 2.45, "Fe–Si": 2.45, "Fe–Ge": 2.5}, "neighbours": {"Fe1": "8 Fe at 2.45 Å and 2 Ge at 2.68 Å", "Fe2": "8 Fe at 2.50 Å, 2 Si at 2.68 Å and 4 Ge at 2.95 Å", "Fe3": "6 Fe at 2.45 to 2.77 Å, 2 Si at 2.45 Å and 2 Ge at 2.50 Å", "Ge": "14 Fe (8 at 2.50, 2 at 2.68 and 4 at 2.95 Å)", "Si": "10 Fe (8 at 2.45 and 2 at 2.68 Å)"}, "shortest_distances_of_other_pairs_Å": {"Ge–Si": 3.98}, "lowest_mixture_of_other_formulas": [{"formula": "Fe3Ge", "space_group": "Pm-3m", "share_of_atoms": 0.5, "formation_energy_eV_per_atom": -0.075, "structure_is_from": "the Materials Project"}, {"formula": "Fe3Si", "space_group": "Pm-3n", "share_of_atoms": 0.5, "formation_energy_eV_per_atom": -0.217, "structure_is_from": "our own calculations"}], "energy_above_that_mixture_meV_per_atom": 40}, "structure": {"cell": {"a": 4.167, "c": 5.363}, "sites": [["Fe", "1a", 0, 0, 0], ["Fe", "1d", 0.5, 0.5, 0.5], ["Fe", "4i", 0, 0.5, 0.2419], ["Ge", "1b", 0, 0, 0.5], ["Si", "1c", 0.5, 0.5, 0]], "relaxed_in": "r²SCAN", "before_relaxation": {"source": "a calculated one from the Open Quantum Materials Database", "space_group": "P4/mmm", "cell": {"a": 4, "c": 5.659}, "sites": [["Fe", "1a", 0, 0, 0], ["Fe", "1d", 0.5, 0.5, 0.5], ["Fe", "4i", 0, 0.5, 0.2445], ["Ge", "1b", 0, 0, 0.5], ["Si", "1c", 0.5, 0.5, 0]]}}, "notes_on_the_results": {"notes": ["In a separate calculation of its elastic constants at 0 K, a strain lowered the structure's energy, so it came out mechanically unstable. These values are for it undistorted.", "The formation energy is relative to ferromagnetic bcc Fe, diamond Ge and diamond Si.", "Another structure of this formula, one built by analogy with a form of Ni₆GeSi, in space group P4/mmm too but with its atoms arranged differently, lies 32 meV per atom below the crystal. That structure has a formation energy of −0.138 eV per atom and 12.0 Å³ per atom, and is listed with 8 atoms in its primitive cell. On its own mesh of k-points, that structure's gap is zero in r²SCAN.", "The Fe₃Si in the mixture lies 15 meV per atom below a measured form, which is in space group Fm-3m (COD 9015475)."]}, "run_times": {"relaxation_and_ground_state": ["The learned potential PET-OMat, first guess at the structure, which DFT may not use (8 atoms): 8 s on 4 vCPUs (Intel Xeon).", "r²SCAN single point, 21 runs: from 5 s (8 atoms, 96 k-points, spin-polarised) to 1.8 min (16 atoms, 250 k-points, spin-polarised, light settings) on 4 vCPUs, summing to 11 min.", "r²SCAN single point, 2 runs (16 atoms, 480 k-points, spin-polarised): 17 to 18 s each on 16 vCPUs (AMD EPYC).", "r²SCAN relaxation, 3 runs (8 atoms, spin-polarised): from 46 s (392 k-points, 6 steps) to 1.8 min (972 k-points, 6 steps) on 4 vCPUs, summing to 3.4 min.", "r²SCAN relaxation, 3 runs (16 atoms, spin-polarised): from 18 s (200 k-points, 8 steps) to 75 s (224 k-points, 10 steps) on 16 vCPUs (AMD EPYC), summing to 1.9 min.", "r²SCAN relaxation (16 atoms, 210 k-points, spin-polarised, 7 steps): 6 s on one H100 GPU.", "r²SCAN single point with band energies (8 atoms, 972 k-points, bands at 228 k-points, spin-polarised): 41 s on 4 vCPUs (Intel Xeon 6975P-C).", "Together these used 1.7 vCPU-hours and 6 s of an H100."]}}